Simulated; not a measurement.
{"formula": "RuP3O9", "space_group": "P-1", "property": "electronic permittivity and Born charges", "method": {"name": "HSE06 perturbation theory, with the ions held, on the structure from r²SCAN, in its magnetic order", "program": "dft", "known_error": "In our tests of HSE06 on 15 magnetic insulators, beside four in which it gave no value or didn't finish, the electronic permittivity was typically 6% from the measured one, and no crystal's mean error was much over 10%, except in two compounds of Eu, whose values were 20 and 51% too high, but no tested crystal had a moment on a 4d or 5d metal."}, "notes": ["The indices and the reflectance, at normal incidence, hold well below the gap and above the vibrations, and the polarisability is by Clausius and Mossotti's relation. A single permittivity is a mean over directions, and the single index and the reflectance follow from the mean electronic permittivity. The principal indices are listed lowest first, and the birefringence is their spread.", "Tensors have x along a and y in the plane of a and b, and a Born tensor is that of the atom at its site's listed position, with a row for each direction of the field. An element's sites are numbered in the structure's order.", "The structure's stability wasn't tested in HSE06.", "The remaining notes are on the crystal's structure and ground state.", "r²SCAN can choose the wrong magnetic order, or give one to a crystal that really has none."], "caution": "Some of these results are doubtful; see the notes after them.", "values": {"electronic_permittivity": 2.66, "refractive_index": 1.63, "principal_refractive_indices": [1.563, 1.653, 1.673], "birefringence": 0.11, "reflectance_below_the_gap": 0.057, "electronic_polarisability_Å3_per_formula_unit": 15.5, "electronic_permittivity_tensor": [[2.78, 0, -0.03], [0, 2.45, 0.05], [-0.03, 0.05, 2.74]], "born_charges_e": [{"site": "Ru1", "mean": 3.11, "tensor": [[3.29, 0.72, -0.52], [0.35, 2.45, 0.27], [0.18, 0.73, 3.6]]}, {"site": "Ru2", "mean": 3.21, "tensor": [[3.73, -0.78, 0.1], [-0.45, 2.31, 0.21], [-0.44, 0.07, 3.61]]}, {"site": "P1", "mean": 3.87, "tensor": [[3.65, 0.24, -0.06], [-0.25, 3.49, 1.45], [-0.18, 0.75, 4.49]]}, {"site": "P2", "mean": 3.99, "tensor": [[4.23, -0.52, 0.35], [0.31, 3.76, -1.07], [-0.69, 0.13, 3.97]]}, {"site": "P3", "mean": 4.04, "tensor": [[4.26, 0.35, -0.26], [-0.18, 4.2, -0.26], [0.64, -1.01, 3.66]]}, {"site": "O1", "mean": -1.65, "tensor": [[-1.3, 0.16, 0.79], [0.39, -1.0, -0.93], [0.92, -0.51, -2.63]]}, {"site": "O2", "mean": -1.61, "tensor": [[-1.09, -0.37, -0.52], [-0.38, -1.37, -1.07], [-0.62, -0.96, -2.38]]}, {"site": "O3", "mean": -1.65, "tensor": [[-2.47, -0.28, 0.81], [-0.4, -0.93, 0.42], [1.03, 0.22, -1.56]]}, {"site": "O4", "mean": -1.67, "tensor": [[-2.54, 0.64, -0.57], [0.66, -1.18, 0.37], [-0.94, 0.55, -1.3]]}, {"site": "O5", "mean": -1.5, "tensor": [[-2.06, 0.22, -0.92], [0.18, -0.86, 0.29], [-0.67, 0.04, -1.57]]}, {"site": "O6", "mean": -1.51, "tensor": [[-2.06, -0.56, 0.77], [-0.41, -1.02, 0.28], [0.57, 0.37, -1.45]]}, {"site": "O7", "mean": -1.74, "tensor": [[-1.34, -0.87, -0.35], [-0.74, -2.33, -0.83], [-0.4, -0.72, -1.56]]}, {"site": "O8", "mean": -2.0, "tensor": [[-1.1, 0.03, 0.04], [-0.06, -2.82, 1.61], [0.12, 1.46, -2.08]]}, {"site": "O9", "mean": -1.74, "tensor": [[-1.69, 0.99, 0.14], [0.92, -2.31, -0.51], [0.35, -0.74, -1.2]]}]}, "structure": {"cell": {"a": 5.049, "b": 7.046, "c": 10.404, "alpha": 98.75, "beta": 92.12, "gamma": 91.81}, "sites": [["Ru", "1a", 0, 0, 0], ["Ru", "1g", 0, 0.5, 0.5], ["P", "2i", 0.2417, 0.3059, 0.2316], ["P", "2i", 0.473, 0.0498, 0.8214], ["P", "2i", 0.4982, 0.3372, 0.642], ["O", "2i", 0.0915, 0.2943, 0.3519], ["O", "2i", 0.0887, 0.2635, 0.1038], ["O", "2i", 0.1837, 0.077, 0.8447], ["O", "2i", 0.2048, 0.363, 0.6274], ["O", "2i", 0.3343, 0.8767, 0.0693], ["O", "2i", 0.339, 0.6623, 0.4744], ["O", "2i", 0.383, 0.5112, 0.2371], ["O", "2i", 0.4608, 0.859, 0.3052], ["O", "2i", 0.4888, 0.1709, 0.2319]], "relaxed_in": "r²SCAN", "starting_structure": "a calculated one from the Materials Project"}, "ground_state": {"method": "r²SCAN", "program": "dft", "energy_above_hull_meV_per_atom": 0, "magnetic_order": "ferrimagnetic"}, "notes_on_the_results": {"notes": ["Where the gap without exact exchange is narrow or closed, as it is here, HSE06's electronic permittivity can be far off.", "The remaining notes are on the crystal's structure and ground state.", "Its opposed Ru moments are equal, as in an antiferromagnet, and it counts as ferrimagnetic only because no symmetry relates their sites.", "Without a U, the gap in r²SCAN of a compound with moments on an open d shell can be several times too narrow.", "The ground state leaves out spin–orbit coupling, which is strong on Ru, and can change or remove the moments, and with them the order and any gap."]}, "run_times": {"this_property": ["HSE06 single point (26 atoms, 24 k-points, spin-polarised): 74 s on 16 vCPUs (AMD EPYC).", "HSE06 DFPT permittivity and Born charges with their ground state (26 atoms, 24 k-points, spin-polarised): 44 min on 32 vCPUs (AMD EPYC).", "Together these used 24 vCPU-hours."]}}